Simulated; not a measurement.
{"formula": "AlBr2Cl", "space_group": "Amm2", "property": "relaxed structure and formation energy", "method": {"name": "r²SCAN+rVV10", "program": "dft", "known_error": "On crystals of molecules or chains in our tests, it missed measured formation enthalpies by 0.07 eV per atom and volumes by 3% on average. Its competing phases and elements may have used any of our builds. Put on one zero, their energies agreed within 0.13 meV per atom in nine of ten, but about one magnetic run in fifty ended in another state."}, "notes": ["A learned potential took the relaxation's first steps, and DFT finished it. No distortion of lower symmetry was looked for, except any that an order of spins or orbitals brings, so the crystal may be unstable against one.", "The hull is built from a list of measured and predicted phases of these elements, in the same method. Most of those were relaxed by a learned potential and then loosely by DFT, which in a few left the potential's cell as it was.", "A label such as Br1 counts that element's sites, in the structure's order.", "The formation energy is relative to fcc Al, solid Br₂ and Cl₂ molecules.", "Our list of phases has no other structure of this formula, so none was compared.", "The gap of a halide in r²SCAN+rVV10 is typically 25 to 35% too narrow, by our tests."], "values": {"formation_energy_eV_per_atom": -1.393, "energy_above_hull_meV_per_atom": 56, "cohesive_energy_eV_per_atom": 3.4, "band_gap_eV": 3.63, "gap_is_direct": false, "least_direct_gap_eV": 3.93, "density_g_per_cm3": 3.43, "volume_Å3_per_atom": 26.88, "magnetic_order": "none", "dimensions_of_bonding": 1, "is_polar": true, "nearest_neighbours_Å": {"Al–Cl": 2.33, "Al–Br": 2.49}, "neighbours": {"Al": "2 Cl at 2.33 Å and 4 Br (2 at 2.49 and 2 at 2.50 Å) [AlCl₂Br₄ octahedron, angles 84 to 95°]", "Br1": "2 Al at 2.50 Å (76° apart)", "Br2": "2 Al at 2.50 Å (73° apart)", "Br3": "2 Al at 2.49 Å (76° apart)", "Cl": "2 Al at 2.33 Å (79° apart)"}, "shortest_distances_of_other_pairs_Å": {"Al–Al": 2.97}, "lowest_mixture_of_other_formulas": [{"formula": "AlBr3", "space_group": "C2/m", "share_of_atoms": 0.667, "formation_energy_eV_per_atom": -1.246, "structure_is_by_analogy": true}, {"formula": "AlCl3", "space_group": "C2/m", "share_of_atoms": 0.333, "formation_energy_eV_per_atom": -1.856, "structure_is_from": "the Materials Project"}], "energy_above_that_mixture_meV_per_atom": 56}, "structure": {"cell": {"a": 6.034, "b": 11.056, "c": 6.447}, "sites": [["Al", "4c", 0.2536, 0, 0], ["Br", "2a", 0, 0, 0.3063], ["Br", "2b", 0.5, 0, 0.6891], ["Br", "4d", 0, 0.1551, 0.852], ["Cl", "4e", 0.5, 0.1417, 0.1369]], "relaxed_in": "r²SCAN+rVV10", "before_relaxation": {"source": "a calculated one from the Open Quantum Materials Database", "space_group": "Amm2", "cell": {"a": 6.112, "b": 11.949, "c": 6.959}, "sites": [["Al", "4c", 0.2538, 0, 0], ["Br", "2a", 0, 0, 0.2862], ["Br", "2b", 0.5, 0, 0.7103], ["Br", "4d", 0, 0.1448, 0.8635], ["Cl", "4e", 0.5, 0.1318, 0.1278]]}}, "notes_on_the_results": {"notes": ["Through its 4 Br and 2 Cl, Al shares faces with 2 Al.", "The strongest bonds, judged by their lengths, form chains, and the shortest contact between those is Br–Br at 3.82 Å.", "The AlBr₃ in the mixture lies 26 meV per atom below a measured form, which is in space group P2_1/c (COD 1557154).", "No moments survive from a start with parallel spins.", "The band gap is indirect, from a point near k = (0, 1, 0.29) to Γ. The least direct gap lies at Γ. Here k is in the reciprocal axes of the conventional cell."]}, "run_times": {"relaxation_and_ground_state": ["The learned potential PET-MAD, first guess at the structure, which DFT may not use (8 atoms): 13 s on 4 vCPUs (Intel Xeon).", "r²SCAN+rVV10 single point (8 atoms, 48 k-points, spin-polarised): 14 s on 4 vCPUs (Intel Xeon).", "r²SCAN+rVV10 relaxation (8 atoms, 48 k-points, 7 steps): 28 s on 4 vCPUs (Intel Xeon).", "r²SCAN+rVV10 relaxation (8 atoms, 180 k-points, 2 steps): 7 s on 16 vCPUs (Intel Xeon).", "r²SCAN+rVV10 single point with band energies, 3 runs (8 atoms, 48 k-points): from 10 s (bands at 11 k-points) to 21 s (bands at 63 k-points) on 4 vCPUs (Intel Xeon), summing to 42 s.", "Together these used 8.3 vCPU-minutes."]}}